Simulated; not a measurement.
{"formula": "MnGeTe4", "space_group": "P2/m", "property": "magnetic ground state among collinear orders", "method": {"name": "r²SCAN+rVV10", "program": "dft", "known_error": "On metals of V to Ni other than oxides and halides in our tests, it told rightly whether a magnet has a net moment or is an antiferromagnet in 82 of 96, made strong magnets' net moments 14% too large on average, and gave moments to 13 of 22 that have no magnetic order. Its competing phases and elements may have used any of our builds. Put on one zero, their energies agreed within 0.13 meV per atom in nine of ten, but about one magnetic run in fifty ended in another state."}, "notes": ["The moments are spins alone, and a site's is that within a sphere whose radius is about 0.4 of its atom's shortest bond.", "A label such as Te1 counts that element's sites, in the structure's order.", "The values with spin–orbit coupling rest on a further run, with no atom moved and the spins started along c. All the others leave it out.", "The polarisation is averaged over about 0.1 eV.", "Moments that are too large can reverse the polarisation's sign, as they do in iron.", "In our tests, without rVV10, r²SCAN made most magnetic metals' net moments too large, a few by over half. A weak moment can be several times too large, and even a large one may not be real."], "caution": "Some of these results are doubtful; see the notes after them.", "values": {"magnetic_order": "ferromagnetic", "kind_of_order_is_decided_in_this_method": true, "net_moment_μB_per_formula_unit": 2.85, "magnetisation_T": 0.2, "site_moments_μB": {"Mn": 3.46, "Te1": -0.08, "Te2": -0.15}, "spin_polarisation_at_fermi_level_percent": 30, "with_spin_orbit": {"sizes_of_spin_moments_μB": {"Mn": 3.47}, "net_spin_moment_μB_per_formula_unit": 2.92}, "without_it_on_the_same_k_points": {"sizes_of_spin_moments_μB": {"Mn": 3.46}, "net_spin_moment_μB_per_formula_unit": 2.92}, "list_of_orders": [{"order": "parallel spins", "energy_meV_per_magnetic_atom": 0}, {"order": "spins opposed in none of the Mn–Mn pairs at 3.79 Å, none at 6.66 Å and half at 6.92 Å", "energy_meV_per_magnetic_atom": 19.0}, {"order": "spins opposed in none of the Mn–Mn pairs at 3.79 Å, all at 6.66 Å and none at 6.92 Å", "energy_meV_per_magnetic_atom": 22}, {"order": "spins opposed in none of the Mn–Mn pairs at 3.79 Å, none at 6.66 Å and all at 6.92 Å", "energy_meV_per_magnetic_atom": 25}, {"order": "spins opposed in all of the Mn–Mn pairs at 3.79 Å, all at 6.66 Å and all at 6.92 Å", "energy_meV_per_magnetic_atom": 30}]}, "structure": {"cell": {"a": 6.693, "b": 3.784, "c": 6.915, "beta": 110.08}, "sites": [["Mn", "1a", 0, 0, 0], ["Ge", "1f", 0, 0.5, 0.5], ["Te", "2m", 0.2554, 0, 0.7732], ["Te", "2n", 0.25, 0.5, 0.2438]], "relaxed_in": "r²SCAN+rVV10", "starting_structure": "a calculated one from the Alexandria database"}, "ground_state": {"method": "r²SCAN+rVV10", "program": "dft", "energy_above_hull_meV_per_atom": 66}, "notes_on_the_results": {"notes": ["By their coarse meshes of k-points, the list's energies can be several meV off.", "This is the lowest state found from nine collinear starts. The list's distances and energies, per Mn, are from rougher runs with fewer k-points, on the structure relaxed from parallel spins. With the two compared states relaxed and with the full k-points, the best other state (spins opposed in none of the pairs at 3.79 Å, all at 6.66 Å and none at 6.92 Å) lies 10.2 meV per Mn higher. The list leaves out further states, from +45 up."]}}